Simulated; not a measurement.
{"material": "amorphous Sn₄₂Zn₂₇Al₂₅Ga₆ oxide", "family": "amorphous oxide semiconductors", "design": {"base": "Sn", "second": "Zn", "second_percent": 27, "third": "Ga", "third_percent": 6, "fourth": "Al", "fourth_percent": 25}, "nominal_atomic_percent": {"Al": 9.71, "Ga": 2.33, "O": 61.17, "Sn": 16.31, "Zn": 10.49}, "method": "One cell of this glass, which learned potentials quenched from the melt and DFT then relaxed. One cell's values scatter about the glass's. Springs kept the hot anions from pairing. So fast a quench leaves more disorder than a real glass has, and the composition may really crystallise or unmix. VASP then calculated the cells in r²SCAN+rVV10 at one k-point, without spin. A cell counts as relaxed if no force is over 0.15 eV/Å. A learned potential proposes how the ions follow a strain or a field, and directions in which it slides are pinned. That can leave one cell's modulus a fifth too high. The moduli are Voigt's averages, an upper bound. Neighbours are counted within 1.32 times the cation's usual distance to its three nearest anions, and their means are over the cations. The mean bond length averages each kind of bond's median. The formation energy is from the elements' crystals and molecules, whose runs had their own cutoff and k-meshes, with no correction. The electrons' responses are plain r²SCAN's. ε∞ is from our DFT code, by perturbation theory on a 3×3×3 mesh, with the cells as VASP had relaxed them. The ions' part of κ is VASP's, with Born charges from a finite field at one k-point. The spectrum is VASP's, of independent electrons on a 3×3×3 mesh, with the empty bands raised by HSE06's shift. Tauc's line is fitted where α is 30,000 to 200,000 per cm, and no gap is given where it ends well below the cells' lowest transitions. The index is at 633 nm, from our DFT code's ε∞, with that spectrum's dispersion.", "check_against_measurements": {"summary": "Against measurements on dense films and bulk glasses of oxides and oxynitrides, this method's mean error, and its root-mean-square error in a change, were: density 1% low and 5% (45 cases); Young's modulus 18% low and 21% (29 cases); index 1% high and 3% (34 cases); dielectric constant κ 3% low and 37% (76 cases); Tauc gap 13% low and 23% (31 cases, and 1 with no value). Over amorphous materials of all sorts, they were 1% high and 2% for 50 bond lengths, and 1% high and 13% for 53 coordination numbers. No formation energy or thermal conductivity was compared. Those cases had ε∞ from VASP's finite field at one k-point, so the index and κ with our DFT code's ε∞ haven't been compared with measurements.", "properties": {"density": {"bar": "met", "least_change_taken_as_resolved": "12%"}, "Young's modulus": {"bar": "missed, with an error in a change of 21% (23% among films), against a bar of 11% and 64% for predicting no change", "least_change_taken_as_resolved": "26%"}, "refractive index": {"bar": "missed, with an error in a change of 4.1% among films, against a bar of 3.5% and 19% for predicting no change", "least_change_taken_as_resolved": "7%"}, "dielectric constant κ": {"bar": "missed, with an error in a change of 37% (45% among films), against a bar of 15% and 90% for predicting no change", "least_change_taken_as_resolved": "57%"}, "mean bond length": {"bar": "missed, with an error in a change of 2.7% among films, against a bar of 2% and 22% for predicting no change", "least_change_taken_as_resolved": "4%"}, "mean coordination number": {"bar": "missed, with an error in a change of 13% (15% among films), against a bar of 10% and 69% for predicting no change", "least_change_taken_as_resolved": "17%"}}}, "atoms_in_the_cell": {"Al": 10, "Ga": 2, "O": 61, "Sn": 16, "Zn": 11}, "density_g_per_cm3": 5.66, "youngs_modulus_gpa": 120.304, "mean_coordination": 5.154, "mean_bond_length_angstrom": 1.982, "formation_energy_ev_per_atom": -2.104, "static_dielectric_constant": 14.389, "refractive_index": 1.999, "bulk_modulus_gpa": 114.269, "shear_modulus_gpa": 45.414, "electronic_dielectric_constant": 3.856, "hse06_gap_between_levels_at_gamma_ev": 2.862, "failures": [], "structure_from_the_learned_potential": {"cubic_cell_side_angstrom": 10.555, "positions_angstrom": {"Al": [[3.927, 7.188, 4.975], [8.057, 5.778, 4.103], [8.406, 9.024, 10.234], [0.924, 3.358, 8.683], [3.487, 1.473, 8.39], [5.192, 4.71, 4.422], [3.637, 2.06, 4.016], [10.236, 1.469, 0.087], [9.923, 5.029, 6.499], [7.941, 0.644, 2.226]], "Ga": [[5.881, 2.763, 7.356], [7.078, 0.074, 7.722]], "O": [[0.939, 4.183, 2.844], [8.58, 9.419, 7.642], [4.403, 6.028, 9.536], [0.885, 5.73, 5.95], [2.661, 0.28, 4.582], [6.161, 0.21, 1.776], [10.246, 3.603, 7.437], [5.306, 7.78, 1.332], [0.256, 5.621, 10.373], [9.819, 6.517, 3.576], [0.257, 9.406, 3.793], [7.23, 10.221, 9.624], [6.727, 4.808, 3.465], [5.459, 1.025, 8.233], [3.652, 1.226, 10.144], [9.662, 1.042, 9.058], [0.497, 0.261, 1.099], [5.091, 1.143, 4.639], [6.447, 9.605, 6.293], [1.968, 4.751, 8.377], [3.353, 4.09, 0.388], [8.472, 9.592, 1.367], [0.82, 2.771, 10.372], [5.881, 3.586, 5.688], [8.774, 1.775, 1.072], [6.38, 4.994, 0.567], [0.056, 7.801, 1.491], [1.041, 8.668, 6.939], [9.007, 4.466, 2.073], [4.283, 3.581, 3.411], [10.409, 0.609, 6.421], [10.051, 8.83, 9.695], [4.456, 6.211, 3.456], [2.622, 2.905, 5.345], [0.247, 1.524, 4.004], [6.462, 4.27, 8.311], [4.795, 8.736, 4.065], [6.142, 2.439, 0.084], [2.261, 7.688, 9.646], [2.258, 6.142, 1.558], [7.73, 7.393, 10.179], [4.693, 9.243, 9.587], [9.079, 4.439, 4.993], [7.504, 7.376, 2.939], [4.224, 5.591, 5.842], [2.759, 1.692, 2.47], [8.096, 2.044, 3.446], [9.245, 8.295, 5.287], [8.767, 3.918, 9.662], [2.316, 7.458, 4.246], [9.068, 6.275, 7.446], [7.085, 6.412, 5.48], [3.845, 8.287, 6.41], [2.528, 9.298, 1.755], [4.169, 3.149, 8.174], [6.286, 7.273, 7.899], [1.799, 2.027, 7.95], [1.692, 10.151, 9.11], [7.527, 1.759, 6.927], [3.293, 0.345, 7.004], [7.932, 10.012, 3.671]], "Sn": [[0.662, 7.623, 5.297], [5.481, 0.445, 10.327], [7.819, 7.807, 6.699], [5.066, 4.074, 9.815], [7.77, 3.545, 0.739], [0.186, 5.769, 1.82], [2.348, 5.767, 10.041], [4.557, 10.029, 5.666], [1.535, 0.161, 2.875], [9.272, 8.419, 2.887], [10.501, 9.984, 8.076], [9.826, 3.208, 3.539], [1.649, 1.339, 6.043], [6.225, 8.957, 2.729], [5.708, 7.557, 9.801], [1.237, 9.016, 0.202]], "Zn": [[8.747, 2.614, 8.177], [5.881, 5.595, 6.995], [5.959, 6.021, 2.127], [6.795, 2.152, 4.802], [2.834, 8.779, 8.04], [2.517, 2.318, 0.683], [9.016, 5.888, 9.374], [2.589, 4.633, 6.475], [3.24, 7.63, 2.406], [9.405, 10.433, 4.978], [2.967, 4.554, 2.487]]}}, "structure_relaxed_by_dft": {"cubic_cell_side_angstrom": 10.551, "positions_angstrom": {"Al": [[3.923, 7.177, 4.972], [8.051, 5.772, 4.089], [8.4, 9.011, 10.256], [0.918, 3.361, 8.683], [3.478, 1.474, 8.39], [5.2, 4.707, 4.41], [3.644, 2.057, 4.017], [10.218, 1.468, 0.092], [9.923, 5.035, 6.491], [7.93, 0.644, 2.229]], "Ga": [[5.872, 2.759, 7.346], [7.089, 0.07, 7.715]], "O": [[0.946, 4.175, 2.838], [8.585, 9.411, 7.625], [4.394, 6.027, 9.527], [0.891, 5.74, 5.954], [2.665, 0.283, 4.585], [6.153, 0.205, 1.773], [10.245, 3.605, 7.426], [5.292, 7.796, 1.316], [0.251, 5.618, 10.37], [9.794, 6.499, 3.56], [0.265, 9.407, 3.8], [7.224, 10.198, 9.627], [6.734, 4.794, 3.444], [5.469, 1.029, 8.225], [3.651, 1.218, 10.141], [9.649, 1.044, 9.053], [0.48, 0.267, 1.115], [5.095, 1.147, 4.66], [6.445, 9.587, 6.287], [1.965, 4.752, 8.38], [3.349, 4.085, 0.388], [8.469, 9.59, 1.383], [0.811, 2.769, 10.369], [5.888, 3.594, 5.681], [8.751, 1.77, 1.068], [6.369, 4.998, 0.557], [0.044, 7.801, 1.495], [1.056, 8.676, 6.955], [9.015, 4.451, 2.055], [4.284, 3.576, 3.409], [10.408, 0.607, 6.422], [10.036, 8.827, 9.695], [4.467, 6.215, 3.455], [2.625, 2.904, 5.345], [0.246, 1.523, 4.008], [6.459, 4.261, 8.311], [4.788, 8.737, 4.059], [6.129, 2.436, 0.084], [2.262, 7.691, 9.658], [2.256, 6.14, 1.562], [7.719, 7.384, 10.19], [4.684, 9.242, 9.549], [9.081, 4.44, 4.987], [7.495, 7.376, 2.93], [4.229, 5.583, 5.831], [2.761, 1.689, 2.472], [8.113, 2.027, 3.458], [9.249, 8.281, 5.27], [8.763, 3.915, 9.655], [2.314, 7.454, 4.242], [9.062, 6.279, 7.433], [7.074, 6.416, 5.46], [3.843, 8.275, 6.409], [2.529, 9.3, 1.755], [4.155, 3.15, 8.167], [6.292, 7.263, 7.893], [1.794, 2.031, 7.95], [1.686, 10.161, 9.127], [7.535, 1.752, 6.897], [3.294, 0.342, 7.011], [7.922, 10.012, 3.681]], "Sn": [[0.678, 7.64, 5.315], [5.478, 0.441, 10.319], [7.809, 7.811, 6.679], [5.055, 4.074, 9.807], [7.756, 3.547, 0.732], [0.185, 5.768, 1.822], [2.345, 5.771, 10.043], [4.554, 10.019, 5.668], [1.54, 0.158, 2.878], [9.269, 8.415, 2.909], [10.499, 9.979, 8.078], [9.826, 3.209, 3.536], [1.65, 1.339, 6.045], [6.219, 8.95, 2.725], [5.7, 7.553, 9.786], [1.226, 9.013, 0.212]], "Zn": [[8.736, 2.619, 8.162], [5.889, 5.586, 6.983], [5.954, 6.025, 2.112], [6.817, 2.139, 4.822], [2.875, 8.799, 8.073], [2.512, 2.31, 0.683], [9.015, 5.893, 9.367], [2.609, 4.627, 6.486], [3.252, 7.63, 2.4], [9.395, 10.473, 4.966], [2.96, 4.54, 2.484]]}}, "run_times": ["r²SCAN response to a field in our DFT code, 4 runs (98 to 103 atoms): 23 to 29 s each on one H100."]}